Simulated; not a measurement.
{"guest": "S", "face": "Nb(110)", "about": "S in place of Nb, from the face inwards. That bears on whether it gathers at the face of a growing film of Nb, or is buried in it.", "method": "Plane-wave PAW DFT in VASP 6.6.1, with its usual datasets at 450 eV. rev-vdW-DF2 made the structures, from the proposals of the learned potential PET-MAD. RPBE, BEEF-vdW and r²SCAN+rVV10 are single points on those, with all lengths scaled to each one's own lattice. The face is an ideal one, in a small cell with no other defect, and energies are electronic unless they say otherwise. The slab is Nb48, 11.6 Å thick with its lowest 16 atoms held, in a cell of 0.61 nm² by 25.1 Å. Its k-mesh is 3×3 for structures and 4×4 shifted for energies, which are extrapolated from a Gaussian smearing of 0.2 eV, and have a dipole correction. The slab's runs have no spin, and each state was tested for a magnet from one start in rev-vdW-DF2. Against rev-vdW-DF2's, lengths are +1.2% in RPBE, +0.8% in BEEF-vdW, +0.1% in r²SCAN+rVV10. The guest is counted from H2S less H2, in the gas, and the atom that it replaces from solid Nb.", "search": "One Nb atom was replaced in each of 3 of its planes. At each site, PET-MAD relaxed 32 starts up to 1.5 Å off the site, and DFT the lowest one or two that stayed within 2.4 Å of it and left the other atoms on theirs. Any structure in which whole planes of the film had slid was set aside, even if lower, since these values are for the unfaulted film. The guest may be lower between the atoms, on top of the face, or where a neighbour has filled the site, none of which is sought here, and nor is any barrier.", "known_errors": ["Our check against measurements, mostly quoted ones, had only lone atoms in pure metals, with no halogen and only two on a lattice site. It added the interstitials' zero-point energies. For the deepest H's energy against the enthalpy of solution in the bulk, in 14 cases (H), rev-vdW-DF2 was off by a mean 0.11 eV (24% of their mean size), and by 21% in the changes between them, which met our mark. The first figure is 42% in RPBE, 52% in BEEF-vdW and 23% in r²SCAN+rVV10. For the face's state against the deepest, beside the enthalpy of segregation, in 15 cases (C, S, Si and H), rev-vdW-DF2 was off by a mean 0.29 eV (23% of their mean size), and by 56% in the changes between them, which missed our mark. The first figure is 25% in RPBE, 25% in BEEF-vdW and 30% in r²SCAN+rVV10. Those on a lattice site were off by 0.70 eV (50%) and 0.75 eV (79%), against measurements that we had marked beforehand as weak.", "In random samples, the differences between a case's states and tops moved by a mean 0.01 eV (1% of their mean size) and at most 0.10 eV, in 174 cases, with two more k-points each way in rev-vdW-DF2. Lone atoms' formation energies then moved by a mean 0.01 eV (1% of their mean size) and at most 0.14 eV, in 171 cases. The Bader charges' grid wasn't tested.", "Our DFT code, a second code with its own datasets, differed on the energies between states and tops by a mean 0.02 eV (1% of their mean size) and at most 0.14 eV, in 122 cases, and in r²SCAN+rVV10 by a mean 0.02 eV (1% of their mean size) and at most 0.15 eV, in 122 cases. It didn't repeat the formation energies.", "On lattice sites, a larger slab moved those differences in rev-vdW-DF2 by a mean 0.11 eV (13% of their mean size) and at most 0.53 eV, in 18 cases, and the formation energies by a mean 0.09 eV (5% of their mean size) and at most 0.59 eV, in 20 cases.", "Between the atoms, a larger slab moved those differences in rev-vdW-DF2 by a mean 0.08 eV (4% of their mean size) and at most 0.37 eV, in 9 cases, and the formation energies by a mean 0.05 eV (4% of their mean size) and at most 0.20 eV, in 9 cases.", "With three times the starts, on the same potential, 1 of 119 states and 1 of 15 tops were new or over 0.05 eV lower."], "sites": [{"site_under_the_outermost_atoms_Å": 0.0, "the_guest_lies": "beside or over the vacancy, rather than in it", "formation_energy_eV": {"rev-vdW-DF2": -2.04, "RPBE": -1.58, "BEEF-vdW": -1.87, "r²SCAN+rVV10": -2.13, "range": "0.55 eV, 29% of their mean size", "signs": "agree"}, "energy_over_that_at_4.6_Å_eV": {"rev-vdW-DF2": -1.37, "RPBE": -1.66, "BEEF-vdW": -1.61, "r²SCAN+rVV10": -1.5, "range": "0.29 eV, 19% of their mean size", "signs": "agree"}, "in_rev-vdW-DF2": {"move_off_the_site_Å": 1.21, "height_over_the_clean_face's_outermost_atoms_Å": 0.54, "nearest_neighbours_Å": {"Nb": [2.51, 2.54, 2.54, 2.73]}, "bader_charge_e": -1.11, "largest_move_of_a_film_atom_Å": 0.26, "it_and_its_neighbours_Å": "S 0.00 0.00 0.54; Nb 2.01 -1.42 0.06; Nb 1.93 1.54 -0.05; Nb -0.81 -2.33 -0.05; Nb 0.47 -0.33 -2.13"}}, {"site_under_the_outermost_atoms_Å": 2.2, "the_guest_lies": "in the site", "formation_energy_eV": {"rev-vdW-DF2": -0.52, "RPBE": 0.11, "BEEF-vdW": -0.17, "r²SCAN+rVV10": -0.58, "range": "0.69 eV, 200% of their mean size", "signs": "differ"}, "energy_over_that_at_4.6_Å_eV": {"rev-vdW-DF2": 0.14, "RPBE": 0.03, "BEEF-vdW": 0.09, "r²SCAN+rVV10": 0.05, "range": "0.11 eV, of values near zero", "signs": "too near zero to tell"}, "in_rev-vdW-DF2": {"move_off_the_site_Å": 0.67, "height_over_the_clean_face's_outermost_atoms_Å": -2.92, "nearest_neighbours_Å": {"Nb": [2.39, 2.43, 2.46, 2.82, 2.82, 2.86, 2.86, 2.9, 2.9]}, "bader_charge_e": -1.24, "largest_move_of_a_film_atom_Å": 1.14, "it_and_its_neighbours_Å": "S 0.00 0.00 -2.92; Nb -0.61 0.43 -0.64; Nb 1.39 -0.98 -4.64; Nb -1.44 1.01 -4.64; Nb 1.30 1.90 -4.55; Nb -1.36 -1.86 -4.55; Nb 2.62 0.85 -2.15; Nb 0.07 -2.76 -2.14; Nb 0.07 2.81 -2.20; Nb -2.63 -1.00 -2.20"}}, {"site_under_the_outermost_atoms_Å": 4.6, "the_guest_lies": "in the site", "formation_energy_eV": {"rev-vdW-DF2": -0.67, "RPBE": 0.08, "BEEF-vdW": -0.26, "r²SCAN+rVV10": -0.63, "range": "0.75 eV, 183% of their mean size", "signs": "differ"}, "in_rev-vdW-DF2": {"move_off_the_site_Å": 0.38, "height_over_the_clean_face's_outermost_atoms_Å": -4.89, "nearest_neighbours_Å": {"Nb": [2.54, 2.69, 2.69, 2.71, 2.82, 2.97, 2.97, 3.0, 3.07, 3.09]}, "bader_charge_e": -1.17, "largest_move_of_a_film_atom_Å": 0.23, "it_and_its_neighbours_Å": "S 0.00 0.00 -4.89; Nb -1.19 0.83 -6.97; Nb 0.23 2.66 -4.59; Nb -2.43 -1.11 -4.59; Nb 1.51 -1.08 -6.87; Nb -1.01 0.71 -2.36; Nb 2.86 0.73 -4.58; Nb 0.26 -2.94 -4.58; Nb -2.44 1.72 -4.61; Nb 1.52 1.76 -6.90; Nb -1.16 -2.03 -6.90"}}], "doubts": ["Some of these results are doubtful; see the notes after them."], "notes_on_the_results": {"doubts": ["The state at 2.2 Å has a whole plane of the film shifted sideways by 0.3 Å, so its energy may depend on the slab's size."]}, "run_times": ["rev-vdW-DF2 single points on a crystal at several volumes in VASP (1 atoms): 382 s on 16 vCPUs (AMD EPYC).", "RPBE single points on a crystal at several volumes in VASP (1 atoms): 25 s on 16 vCPUs (Intel Xeon).", "BEEF-vdW single points on a crystal at several volumes in VASP (1 atoms): 380 s on 16 vCPUs (AMD EPYC).", "r²SCAN+rVV10 single points on a crystal at several volumes in VASP (1 atoms): 96 s on 16 vCPUs (AMD EPYC).", "a search with the learned potential PET-MAD, 4 runs (48 atoms): 30 to 98 s each on 16 vCPUs (AMD EPYC, Intel Xeon).", "rev-vdW-DF2 relaxation of a slab in VASP, with the learned potential PET-MAD choosing the steps, 7 runs (48 atoms): 1,000 to 2,310 s each on 16 vCPUs (AMD EPYC, Intel Xeon).", "rev-vdW-DF2 single point on a slab in VASP, with Bader's charges by critic2, 5 runs (48 atoms): 522 to 1,271 s each on 16 vCPUs (AMD EPYC, Intel Xeon).", "RPBE, BEEF-vdW and r²SCAN+rVV10 single points on a slab in VASP, 4 runs (48 atoms): 2,897 to 4,379 s each on 16 vCPUs (AMD EPYC, Intel Xeon).", "rev-vdW-DF2 test for spin in VASP, 4 runs (48 atoms): 1,692 to 2,722 s each on 16 vCPUs (AMD EPYC, Intel Xeon).", "rev-vdW-DF2 relaxation of a molecule, and its single points in four functionals, in VASP, 2 runs (2 to 3 atoms): 132 to 206 s each on 16 vCPUs (AMD EPYC)."]}